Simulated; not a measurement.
{"formula": "NbFeSn", "space_group": "F-43m", "property": "orbital make-up of the electronic states", "method": {"name": "r²SCAN, with Löwdin's projections of the states", "program": "our DFT code", "known_error": "In our tests on 61 crystals, our DFT code and VASP agreed within 0.05 eV on a centre and 1 point on a share nine times in ten, but another choice of orbitals often changes a share by 10 to 60% of itself, and typically moves a centre by 0.1 eV, or by 0.3 for an early metal's d and 0.7 for a metal's p."}, "notes": ["Our DFT code projects the states on free atoms' orbitals, made orthogonal by Löwdin's method, and our own script averages over energy, so counts and shares are approximate.", "A shell's centre is the mean energy of the middle 80% of its filled states, over all its element's atoms, and its marks are the means around their 10% and 90% points. Its count includes its share of the bonds, so a formally empty shell has one too.", "Energies are from the Fermi level, and states are counted down to −12 eV, or −17 for Nb 4d, Sn 5s and Sn 5p. A shell may have gaps between its marks, so its centre is a mean and needn't be a level. Weight in a distant band can pull a mark far out, and the centre too.", "Densities of states are of both spins, and are converged to about 5%, except beside narrow peaks and in dips. Those at the Fermi level are averaged over about 0.1 eV, so beside a steep edge they take in its tail.", "The rest of the states lies in shells that aren't named, such as most elements' outer s, or in no orbital, as between the atoms. Most metals' empty p shells aren't projected on, so their neighbours' counts and shares take in part of that weight.", "These states are calculated without spin–orbit coupling, which would split Sn 5p.", "The remaining notes are on the crystal's structure and ground state.", "r²SCAN puts the magnetic metals Cr, Fe and Co too low in energy beside many of their compounds, so one that has been made can seem unstable, most of all where that element is among its competing phases.", "r²SCAN can give a metal moments that are too large, or that the real one lacks, and can choose the wrong order."], "caution": "The crystal's structure or ground state is in some doubt; see the notes after the results.", "structure": {"cell": {"a": 6.034}, "sites": [["Nb", "4a", 0, 0, 0], ["Fe", "4c", 0.25, 0.25, 0.25], ["Sn", "4b", 0.5, 0.5, 0.5]], "relaxed_in": "r²SCAN", "starting_structure": "a calculated one from the Open Quantum Materials Database"}, "values": {"filled_shells": {"Nb 4d": {"electrons_per_atom": 4.3, "centre_eV": -2.18, "lower_mark_eV": -5.1, "upper_mark_eV": -0.9}, "Fe 3d": {"electrons_per_atom": 6.8, "centre_eV": -2.26, "lower_mark_eV": -3.7, "upper_mark_eV": -0.9}, "Sn 5s": {"electrons_per_atom": 1.3, "centre_eV": -8.18, "lower_mark_eV": -9.2, "upper_mark_eV": -5.2}, "Sn 5p": {"electrons_per_atom": 3.0, "centre_eV": -3.04, "lower_mark_eV": -4.8, "upper_mark_eV": -1.1}}, "states_at_the_fermi_level_per_eV_per_atom": 0.34, "mean_states_per_eV_per_atom_in_ranges_from_the_fermi_level": {"−1.5 to 0 eV": 0.94, "−0.3 to 0 eV": 0.39, "0 to 0.3 eV": 0.42, "0 to 1.5 eV": 0.59}, "shares_at_the_fermi_level_percent": {"Fe 3d": 63, "Nb 4d": 25, "Sn 5p": 5, "Sn 5s": 1, "the rest": 6}, "states_at_the_fermi_level_per_eV_per_atom_of_its_element": {"Nb 4d": 0.25, "Fe 3d": 0.66, "Sn 5s": 0.006, "Sn 5p": 0.056}}, "ground_state": {"method": "r²SCAN", "program": "our DFT code", "energy_above_hull_meV_per_atom": 86, "magnetic_order": "ferrimagnetic"}, "notes_on_the_results": {"notes": ["Within 1.5 eV of the Fermi level the density of states, per eV and atom and averaged over about 0.1 eV, is highest (2.39) at the lower end of that range. Within 1.5 eV of the Fermi level it is lowest (0.30) at +0.90 eV.", "The remaining notes are on the crystal's structure and ground state.", "Learned potentials relaxed some other structures of this formula and put them higher, and DFT didn't calculate them, so one may still be lower."]}, "run_times": {"this_property": ["Our DFT code, r²SCAN single point with density of states (3 atoms, 10×10×10 k-mesh, 19×19×19 k-mesh for the density of states, spin-polarised): 46 s on 4 vCPUs (AMD EPYC)."]}}